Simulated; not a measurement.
{"formula": "MgMnGa4Se8", "space_group": "P-4", "property": "relaxed structure and formation energy", "method": {"name": "r²SCAN+rVV10", "program": "dft", "known_error": "On compounds with a large volume per atom in our tests, it missed measured formation enthalpies by 0.06 eV per atom and volumes by 1.7% on average. Its competing phases and elements may have used any of our builds. Put on one zero, their energies agreed within 0.13 meV per atom in nine of ten, but about one magnetic run in fifty ended in another state."}, "notes": ["A learned potential took the relaxation's first steps, and DFT finished it. No distortion of lower symmetry was looked for, except any that an order of spins or orbitals brings, so the crystal may be unstable against one.", "The hull is built from a list of measured and predicted phases of these elements, in the same method. Most of those were relaxed by a learned potential and then loosely by DFT, which in a few left the potential's cell as it was.", "In our tests the cohesive energies of 22 transition metals missed by 0.4 eV per atom on average, and a compound carries its elements' errors in proportion.", "A label such as Ga1 counts that element's sites, in the structure's order.", "Its gap is called direct or indirect in the zone of the magnetic cell, which is twice as large as the crystal's primitive cell and folds its bands.", "Without a U, the gap in r²SCAN+rVV10 of a compound with moments on an open d shell can be several times too narrow.", "r²SCAN+rVV10 can choose the wrong magnetic order, or give one to a crystal that really has none."], "caution": "Some of these results are doubtful; see the notes after them.", "structure": {"cell": {"a": 5.685, "c": 10.767}, "sites": [["Mg", "1a", 0, 0, 0], ["Mn", "1d", 0.5, 0.5, 0.5], ["Ga", "1b", 0, 0, 0.5], ["Ga", "1c", 0.5, 0.5, 0], ["Ga", "2g", 0, 0.5, 0.2508], ["Se", "4h", 0.2327, 0.2484, 0.634], ["Se", "4h", 0.2537, 0.73, 0.8636]], "relaxed_in": "r²SCAN+rVV10", "before_relaxation": {"source": "a calculated one, made by putting other elements into a structure from the Materials Project or the Crystallography Open Database and relaxing it with the learned potential PET-OMat", "space_group": "P-4", "cell": {"a": 5.786, "c": 10.918}, "sites": [["Mg", "1a", 0, 0, 0], ["Mn", "1d", 0.5, 0.5, 0.5], ["Ga", "1b", 0, 0, 0.5], ["Ga", "1c", 0.5, 0.5, 0], ["Ga", "2g", 0, 0.5, 0.2518], ["Se", "4h", 0.236, 0.2502, 0.6324], ["Se", "4h", 0.2545, 0.7322, 0.8641]]}}, "values": {"formation_energy_eV_per_atom": -0.848, "energy_above_hull_meV_per_atom": 0, "cohesive_energy_eV_per_atom": 3.63, "band_gap_eV": 2.21, "gap_is_direct": false, "least_direct_gap_eV": 2.22, "density_g_per_cm3": 4.72, "volume_Å3_per_atom": 24.86, "magnetic_order": "antiferromagnetic", "kind_of_order_is_decided_in_this_method": true, "net_moment_μB_per_formula_unit": 0.0, "dimensions_of_bonding": 3, "is_polar": false, "nearest_neighbours_Å": {"Ga–Se": 2.41, "Mn–Se": 2.54, "Mg–Se": 2.57}, "neighbours": {"Mg": "4 Se at 2.57 Å [MgSe₄ tetrahedron]", "Mn": "4 Se at 2.54 Å [MnSe₄ tetrahedron]", "Ga1, Ga2 and Ga3": "4 Se at 2.41 to 2.42 Å [GaSe₄ tetrahedron, angles 105 to 119°]", "Se1": "2 Ga at 2.41 and 2.42 Å and 1 Mn at 2.54 Å", "Se2": "2 Ga at 2.41 and 2.42 Å and 1 Mg at 2.57 Å"}, "shortest_distances_of_other_pairs_Å": {"Mn–Ga": 3.91, "Ga–Ga": 3.91, "Mg–Ga": 3.92}, "lowest_mixture_of_other_formulas": [{"formula": "MgGa2Se4", "space_group": "I-4", "share_of_atoms": 0.5, "formation_energy_eV_per_atom": -0.925, "structure_is_by_analogy": true}, {"formula": "MnGa2Se4", "space_group": "I-4", "share_of_atoms": 0.5, "formation_energy_eV_per_atom": -0.77, "structure_is_from": "the Materials Project"}], "energy_above_that_mixture_meV_per_atom": 0}, "notes_on_the_results": {"notes": ["Through its 4 Se, Mg shares corners with 8 Ga. Through its 4 Se, Mn shares corners with 8 Ga. Through its 4 Se, Ga1 shares corners with 4 Mn and 4 Ga (Ga–Se–Ga 108°). Through its 4 Se, Ga2 shares corners with 4 Mg and 4 Ga (Ga–Se–Ga 109°). Through its 4 Se, Ga3 shares corners with 2 Mg, 2 Mn and 4 Ga (Ga–Se–Ga 108 to 109°).", "The formation energy is relative to hcp Mg, antiferromagnetic δ-Mn (lower in r²SCAN+rVV10 than its usual form), α-Ga and trigonal Se.", "Another structure of this formula, one built by analogy with a form of ZnMnGa₄Se₈, in space group C2, is level with the crystal, and has nearly the same volume."]}, "run_times": {"relaxation_and_ground_state": ["The learned potential PET-OMat, first guess at the structure, which DFT may not use (14 atoms): 9 s on 4 vCPUs (Intel Xeon).", "r²SCAN+rVV10 single point, 3 runs (14 atoms, spin-polarised): from 19 s (32 k-points, light settings) to 32 s (36 k-points, light settings) on 4 vCPUs (AMD EPYC), summing to 81 s.", "r²SCAN+rVV10 single point, 7 runs (spin-polarised): from 8 s (28 atoms, 16 k-points, light settings) to 57 s (28 atoms, 64 k-points) on 16 vCPUs (AMD EPYC), summing to 2.5 min.", "r²SCAN+rVV10 relaxation (14 atoms, 36 k-points, spin-polarised, 5 steps): 18 s on 16 vCPUs (AMD EPYC).", "r²SCAN+rVV10 single point with band energies, 3 runs (28 atoms, 64 k-points, spin-polarised): from 67 s (bands at 17 k-points) to 2.0 min (bands at 48 k-points) on 16 vCPUs (AMD EPYC), summing to 4.9 min.", "Together these used 2.1 vCPU-hours."]}}